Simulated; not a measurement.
{"formula": "Y2FeAlC", "space_group": "P4/mmm", "property": "magnetic moments under pressure", "method": {"name": "r²SCAN, from cells of slightly less and more volume with the shape and atoms relaxed, at 0 K", "program": "dft", "known_error": "In our tests of r²SCAN on three strongly magnetic metals, the net moment's fall with pressure was within 12% of the measured one in two of them, but three times too small in YFe₂, and in 29 crystals whose d ln m/d ln V was 1 or more, another meta-GGA found no magnetic order in half, and typically differed by a factor of two in the rest."}, "notes": ["The remaining notes are on the crystal's structure and ground state.", "r²SCAN puts the magnetic metals Cr, Fe and Co too low in energy beside many of their compounds, so one that has been made can seem unstable, most of all where that element is among its competing phases.", "r²SCAN can give a metal moments that are too large, or that the real one lacks, and can choose the wrong order."], "values": {"log_moment_slope_with_log_volume": 1.07, "hydrostatic_bulk_modulus_GPa": 91.6}, "structure": {"cell": {"a": 4.999, "c": 3.759}, "sites": [["Y", "2e", 0, 0.5, 0.5], ["Fe", "1a", 0, 0, 0], ["Al", "1c", 0.5, 0.5, 0], ["C", "1b", 0, 0, 0.5]], "relaxed_in": "r²SCAN", "starting_structure": "a calculated one from the Open Quantum Materials Database"}, "ground_state": {"method": "r²SCAN", "program": "dft", "energy_above_hull_meV_per_atom": 77, "magnetic_order": "antiferromagnetic"}, "notes_on_the_results": {"notes": ["With 2% less and more volume (steps of 0.02 in ln V), and the shape and atoms relaxed, in the same magnetic order, the pressure changes by +1.90 and −1.76 GPa, which is a bulk modulus of 91.6 GPa. Each 1% of volume changes a by 0.37% and c by 0.26%.", "The integral of the spin density's size, which is 0.56 μB per atom, changes by −2.15% when squeezed and by +2.13% when stretched, so d ln m/d ln V is 1.07."]}, "run_times": {"this_property": ["r²SCAN relaxation in a fixed cell, 5 runs (10 atoms, 490 k-points, spin-polarised, 1 step): 13 to 24 s each on 16 vCPUs (Intel Xeon), summing to 84 s."]}}